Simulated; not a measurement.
{"formula": "YIrF6", "space_group": "R-3", "property": "effective masses", "method": {"name": "r²SCAN without spin–orbit coupling or phonons, as the bare bands' conductivity masses, averaged over each edge's carriers at 300 K", "program": "The DFT code and BoltzTraP2 26.3.1"}, "notes": ["A carrier's mass is the harmonic mean over directions.", "The distance to the next band is the least at one k-point, among the states within 0.1 eV of the edge.", "Spin–orbit coupling on its heavy atoms can change the masses markedly.", "Spin–orbit coupling splits a degenerate valence top, and can make the holes' density-of-states mass lighter.", "Coordinates of k are in the reciprocal axes of the conventional cell.", "The remaining notes are on the crystal's structure and ground state.", "In our tests on compounds of Rh, Ir, Pd, Pt or Au with oxygen or a halogen, the gap in r²SCAN was typically 30 to 50% narrower than HSE06's, which may itself be too wide.", "With spin–orbit coupling a gap in r²SCAN is usually too narrow, so it needn't be nearer the real one than the gap without."], "caution": "Some of these results are doubtful; see the notes after them.", "values": {"electron_mass_mₑ": 1.9, "electron_masses_by_direction_mₑ": {"in the ab plane": 2.0, "along c": 1.7}, "electron_density_of_states_mass_mₑ": 8.4, "effective_density_of_conduction_states_at_300_K_per_cm3": 6.1e+20, "conduction_bottom_at": "zone-boundary point k = (0, 0.5, 1)", "distance_to_the_next_conduction_band_eV": 0.0, "hole_mass_mₑ": 14, "hole_masses_by_direction_mₑ": {"in the ab plane": 21, "along c": 8.4}, "hole_density_of_states_mass_mₑ": 23, "effective_density_of_valence_states_at_300_K_per_cm3": 2.8e+21, "valence_top_at": "zone-boundary point k = (0, 0, 1.5)", "distance_to_the_next_valence_band_eV": 0.0}, "structure": {"cell": {"a": 5.279, "c": 14.838}, "sites": [["Y", "3a", 0, 0, 0], ["Ir", "3b", 0, 0, 0.5], ["F", "18f", 0.0193, 0.3719, 0.2474]], "relaxed_in": "r²SCAN", "starting_structure": "a calculated one from the Alexandria database"}, "ground_state": {"method": "r²SCAN", "program": "dft", "energy_above_hull_meV_per_atom": 73, "magnetic_order": "none"}, "notes_on_the_results": {"notes": ["Two bands meet at the valence top, to within 5 meV."], "on_the_method": {"known_error": "We have no test on bands as narrow as its holes', whose masses depend strongly on the functional, and whose real carriers often hop as small polarons."}}, "run_times": {"this_property": ["r²SCAN single point with band energies (8 atoms, 98 k-points, bands at 78 k-points): 8 s on 4 vCPUs (AMD EPYC).", "r²SCAN single point with band energies, 4 runs (8 atoms, 98 k-points): from 6 s (bands at 298 k-points) to 8 s (bands at 320 k-points) on 16 vCPUs (AMD EPYC), summing to 28 s.", "BoltzTraP2, band interpolation and Boltzmann transport (8 atoms, 5 bands, 604 irreducible k-points): 12 s on 4 vCPUs (AMD EPYC).", "Together these used 8.8 vCPU-minutes."]}}